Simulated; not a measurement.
{"series": "on 4H-SiC(0001), with one OH on each top Si atom: HfL₄ binds at O–H and loses L as HL", "what_changes": "the ligand L", "about": "These values are gathered from the members' own records, and the series may have further members that aren't given here. A pair of members is compared in the methods that have both. The methods disagree on it if two put it in opposite orders, each by more than any stated margin, and it's otherwise too close to tell if one is within that margin. Signs are counted likewise. A percentage is null where the mean size is within the margin. Agreement between methods doesn't show that they're right.", "quantities": [{"quantity": "the barrier from the lowest earlier minimum on the surface to the saddle, in eV", "methods_and_checks": ["Plane-wave PAW DFT on slabs in the DFT code, with no zero-point terms. A learned potential proposed the structures, r²SCAN+rVV10 converged them, and any other method is a single point on those. This sort of step missed our check against measurements. Against 4 measured apparent activation energies, of silanes with silica's OH and of water with Al–CH₃, with zero-point terms added, r²SCAN+rVV10 was off by 0.27 eV on average (31% of their mean size), and too low in 2. On the same structures the error was 0.26 eV (30%) in HSE06-D3(BJ), 0.28 eV (33%) in rev-vdW-DF2, 0.48 eV (56%) in RPBE. Of 5 differences over 0.3 eV between those cases, r²SCAN+rVV10 had the right sign in 3, and was off by 0.45 eV (55%) on average. One reference was measured in supercritical CO₂, and one is our slope through two measured rates. No barrier of a metal precursor, or on a nitride, was checked. As a rough test of energies, one molecule's ligand exchanges in r²SCAN+rVV10 released this share of a whole cycle's measured heat, which includes the film's condensation: 72% for Al₂O₃. RPBE has no dispersion term, so can put a state that dispersion binds, as it does a large adsorbed molecule, far too high. The methods' agreement is therefore also counted without it."], "members": [{"member": "Cl", "r²SCAN+rVV10": 0.29, "HSE06-D3(BJ)": 0.33, "rev-vdW-DF2": 0.25, "RPBE": 0.27, "ωB97M-V": 0.42}, {"member": "NMe₂", "note": "Its own record lists a doubt.", "r²SCAN+rVV10": 0.15, "HSE06-D3(BJ)": 0.2, "rev-vdW-DF2": 0.18, "RPBE": 0.47, "ωB97M-V": 0.21}], "agreement": {"margin": 0.03, "all methods but RPBE": {"on_each_member's_sign": {"agree": 2, "disagree": 0}, "on_each_pair's_order": {"agree": 1, "disagree": 0}}, "all methods": {"on_each_member's_sign": {"agree": 2, "disagree": 0}, "on_each_pair's_order": {"agree": 0, "disagree": 1}}, "HSE06-D3(BJ) against r²SCAN+rVV10": {"on_each_member's_sign": {"agree": 2, "disagree": 0}, "on_each_pair's_order": {"agree": 1, "disagree": 0}, "mean_difference": 0.045, "mean_absolute_difference_as_percent_of_the_mean_size": 20.5, "mean_absolute_difference_in_changes_between_members_as_percent_of_their_mean_size": 7.1}, "rev-vdW-DF2 against r²SCAN+rVV10": {"on_each_member's_sign": {"agree": 2, "disagree": 0}, "on_each_pair's_order": {"agree": 1, "disagree": 0}, "mean_difference": -0.005, "mean_absolute_difference_as_percent_of_the_mean_size": 15.9, "mean_absolute_difference_in_changes_between_members_as_percent_of_their_mean_size": 50.0}, "ωB97M-V against r²SCAN+rVV10": {"on_each_member's_sign": {"agree": 2, "disagree": 0}, "on_each_pair's_order": {"agree": 1, "disagree": 0}, "mean_difference": 0.095, "mean_absolute_difference_as_percent_of_the_mean_size": 43.2, "mean_absolute_difference_in_changes_between_members_as_percent_of_their_mean_size": 50.0}, "RPBE against r²SCAN+rVV10": {"on_each_member's_sign": {"agree": 2, "disagree": 0}, "on_each_pair's_order": {"agree": 0, "disagree": 1}, "mean_difference": 0.15, "mean_absolute_difference_as_percent_of_the_mean_size": 77.3, "mean_absolute_difference_in_changes_between_members_as_percent_of_their_mean_size": 242.9}}}, {"quantity": "the largest rise on the whole way from the reactants to the products, any desorption included, in eV", "methods_and_checks": ["Plane-wave PAW DFT on slabs in the DFT code, with no zero-point terms. A learned potential proposed the structures, r²SCAN+rVV10 converged them, and any other method is a single point on those. This sort of step missed our check against measurements. Against 4 measured apparent activation energies, of silanes with silica's OH and of water with Al–CH₃, with zero-point terms added, r²SCAN+rVV10 was off by 0.27 eV on average (31% of their mean size), and too low in 2. On the same structures the error was 0.26 eV (30%) in HSE06-D3(BJ), 0.28 eV (33%) in rev-vdW-DF2, 0.48 eV (56%) in RPBE. Of 5 differences over 0.3 eV between those cases, r²SCAN+rVV10 had the right sign in 3, and was off by 0.45 eV (55%) on average. One reference was measured in supercritical CO₂, and one is our slope through two measured rates. No barrier of a metal precursor, or on a nitride, was checked. As a rough test of energies, one molecule's ligand exchanges in r²SCAN+rVV10 released this share of a whole cycle's measured heat, which includes the film's condensation: 72% for Al₂O₃. RPBE has no dispersion term, so can put a state that dispersion binds, as it does a large adsorbed molecule, far too high. The methods' agreement is therefore also counted without it."], "members": [{"member": "Cl", "r²SCAN+rVV10": 0.39, "HSE06-D3(BJ)": 0.39, "rev-vdW-DF2": 0.35, "RPBE": 1.03, "ωB97M-V": 0.42}, {"member": "NMe₂", "note": "Its own record lists a doubt.", "r²SCAN+rVV10": 0.15, "HSE06-D3(BJ)": 0.2, "rev-vdW-DF2": 0.18, "RPBE": 1.88, "ωB97M-V": 0.21}], "agreement": {"margin": 0.03, "all methods but RPBE": {"on_each_member's_sign": {"agree": 2, "disagree": 0}, "on_each_pair's_order": {"agree": 1, "disagree": 0}}, "all methods": {"on_each_member's_sign": {"agree": 2, "disagree": 0}, "on_each_pair's_order": {"agree": 0, "disagree": 1}}, "HSE06-D3(BJ) against r²SCAN+rVV10": {"on_each_member's_sign": {"agree": 2, "disagree": 0}, "on_each_pair's_order": {"agree": 1, "disagree": 0}, "mean_difference": 0.025, "mean_absolute_difference_as_percent_of_the_mean_size": 9.3, "mean_absolute_difference_in_changes_between_members_as_percent_of_their_mean_size": 20.8}, "rev-vdW-DF2 against r²SCAN+rVV10": {"on_each_member's_sign": {"agree": 2, "disagree": 0}, "on_each_pair's_order": {"agree": 1, "disagree": 0}, "mean_difference": -0.005, "mean_absolute_difference_as_percent_of_the_mean_size": 13.0, "mean_absolute_difference_in_changes_between_members_as_percent_of_their_mean_size": 29.2}, "ωB97M-V against r²SCAN+rVV10": {"on_each_member's_sign": {"agree": 2, "disagree": 0}, "on_each_pair's_order": {"agree": 1, "disagree": 0}, "mean_difference": 0.045, "mean_absolute_difference_as_percent_of_the_mean_size": 16.7, "mean_absolute_difference_in_changes_between_members_as_percent_of_their_mean_size": 12.5}, "RPBE against r²SCAN+rVV10": {"on_each_member's_sign": {"agree": 2, "disagree": 0}, "on_each_pair's_order": {"agree": 0, "disagree": 1}, "mean_difference": 1.19, "mean_absolute_difference_as_percent_of_the_mean_size": 438.9, "mean_absolute_difference_in_changes_between_members_as_percent_of_their_mean_size": 454.2}}}, {"quantity": "the saddle's energy from the gas, in eV", "methods_and_checks": ["Plane-wave PAW DFT on slabs in the DFT code, with no zero-point terms. A learned potential proposed the structures, r²SCAN+rVV10 converged them, and any other method is a single point on those. This sort of step missed our check against measurements. Against 4 measured apparent activation energies, of silanes with silica's OH and of water with Al–CH₃, with zero-point terms added, r²SCAN+rVV10 was off by 0.27 eV on average (31% of their mean size), and too low in 2. On the same structures the error was 0.26 eV (30%) in HSE06-D3(BJ), 0.28 eV (33%) in rev-vdW-DF2, 0.48 eV (56%) in RPBE. Of 5 differences over 0.3 eV between those cases, r²SCAN+rVV10 had the right sign in 3, and was off by 0.45 eV (55%) on average. One reference was measured in supercritical CO₂, and one is our slope through two measured rates. No barrier of a metal precursor, or on a nitride, was checked. As a rough test of energies, one molecule's ligand exchanges in r²SCAN+rVV10 released this share of a whole cycle's measured heat, which includes the film's condensation: 72% for Al₂O₃. RPBE has no dispersion term, so can put a state that dispersion binds, as it does a large adsorbed molecule, far too high. The methods' agreement is therefore also counted without it."], "members": [{"member": "Cl", "r²SCAN+rVV10": -0.84, "HSE06-D3(BJ)": -0.94, "rev-vdW-DF2": -0.59, "RPBE": 1.03, "ωB97M-V": -0.86}, {"member": "NMe₂", "note": "Its own record lists a doubt.", "r²SCAN+rVV10": -0.74, "HSE06-D3(BJ)": -0.65, "rev-vdW-DF2": -0.5, "RPBE": 1.88, "ωB97M-V": -0.71}], "agreement": {"margin": 0.03, "all methods but RPBE": {"on_each_member's_sign": {"agree": 2, "disagree": 0}, "on_each_pair's_order": {"agree": 1, "disagree": 0}}, "all methods": {"on_each_member's_sign": {"agree": 0, "disagree": 2}, "on_each_pair's_order": {"agree": 1, "disagree": 0}}, "HSE06-D3(BJ) against r²SCAN+rVV10": {"on_each_member's_sign": {"agree": 2, "disagree": 0}, "on_each_pair's_order": {"agree": 1, "disagree": 0}, "mean_difference": -0.005, "mean_absolute_difference_as_percent_of_the_mean_size": 12.0, "mean_absolute_difference_in_changes_between_members_as_percent_of_their_mean_size": 190.0}, "rev-vdW-DF2 against r²SCAN+rVV10": {"on_each_member's_sign": {"agree": 2, "disagree": 0}, "on_each_pair's_order": {"agree": 1, "disagree": 0}, "mean_difference": 0.245, "mean_absolute_difference_as_percent_of_the_mean_size": 31.0, "mean_absolute_difference_in_changes_between_members_as_percent_of_their_mean_size": 10.0}, "ωB97M-V against r²SCAN+rVV10": {"on_each_member's_sign": {"agree": 2, "disagree": 0}, "on_each_pair's_order": {"agree": 1, "disagree": 0}, "mean_difference": 0.005, "mean_absolute_difference_as_percent_of_the_mean_size": 3.2, "mean_absolute_difference_in_changes_between_members_as_percent_of_their_mean_size": 50.0}, "RPBE against r²SCAN+rVV10": {"on_each_member's_sign": {"agree": 0, "disagree": 2}, "on_each_pair's_order": {"agree": 1, "disagree": 0}, "mean_difference": 2.25, "mean_absolute_difference_as_percent_of_the_mean_size": 284.2, "mean_absolute_difference_in_changes_between_members_as_percent_of_their_mean_size": 750.0}}}, {"quantity": "the adsorption energy, in eV", "methods_and_checks": ["Plane-wave PAW DFT on slabs in the DFT code, with no zero-point terms. A learned potential proposed the structures, r²SCAN+rVV10 converged them, and any other method is a single point on those. This sort of step missed our check against measurements. Against 4 measured apparent activation energies, of silanes with silica's OH and of water with Al–CH₃, with zero-point terms added, r²SCAN+rVV10 was off by 0.27 eV on average (31% of their mean size), and too low in 2. On the same structures the error was 0.26 eV (30%) in HSE06-D3(BJ), 0.28 eV (33%) in rev-vdW-DF2, 0.48 eV (56%) in RPBE. Of 5 differences over 0.3 eV between those cases, r²SCAN+rVV10 had the right sign in 3, and was off by 0.45 eV (55%) on average. One reference was measured in supercritical CO₂, and one is our slope through two measured rates. No barrier of a metal precursor, or on a nitride, was checked. As a rough test of energies, one molecule's ligand exchanges in r²SCAN+rVV10 released this share of a whole cycle's measured heat, which includes the film's condensation: 72% for Al₂O₃. RPBE has no dispersion term, so can put a state that dispersion binds, as it does a large adsorbed molecule, far too high. The methods' agreement is therefore also counted without it."], "members": [{"member": "Cl", "r²SCAN+rVV10": -1.13, "HSE06-D3(BJ)": -1.27, "rev-vdW-DF2": -0.84, "RPBE": 0.76, "ωB97M-V": -1.27}, {"member": "NMe₂", "note": "Its own record lists a doubt.", "r²SCAN+rVV10": -0.9, "HSE06-D3(BJ)": -0.85, "rev-vdW-DF2": -0.68, "RPBE": 1.42, "ωB97M-V": -0.92}], "agreement": {"margin": 0.03, "all methods but RPBE": {"on_each_member's_sign": {"agree": 2, "disagree": 0}, "on_each_pair's_order": {"agree": 1, "disagree": 0}}, "all methods": {"on_each_member's_sign": {"agree": 0, "disagree": 2}, "on_each_pair's_order": {"agree": 1, "disagree": 0}}, "HSE06-D3(BJ) against r²SCAN+rVV10": {"on_each_member's_sign": {"agree": 2, "disagree": 0}, "on_each_pair's_order": {"agree": 1, "disagree": 0}, "mean_difference": -0.045, "mean_absolute_difference_as_percent_of_the_mean_size": 9.4, "mean_absolute_difference_in_changes_between_members_as_percent_of_their_mean_size": 82.6}, "rev-vdW-DF2 against r²SCAN+rVV10": {"on_each_member's_sign": {"agree": 2, "disagree": 0}, "on_each_pair's_order": {"agree": 1, "disagree": 0}, "mean_difference": 0.255, "mean_absolute_difference_as_percent_of_the_mean_size": 25.1, "mean_absolute_difference_in_changes_between_members_as_percent_of_their_mean_size": 30.4}, "ωB97M-V against r²SCAN+rVV10": {"on_each_member's_sign": {"agree": 2, "disagree": 0}, "on_each_pair's_order": {"agree": 1, "disagree": 0}, "mean_difference": -0.08, "mean_absolute_difference_as_percent_of_the_mean_size": 7.9, "mean_absolute_difference_in_changes_between_members_as_percent_of_their_mean_size": 52.2}, "RPBE against r²SCAN+rVV10": {"on_each_member's_sign": {"agree": 0, "disagree": 2}, "on_each_pair's_order": {"agree": 1, "disagree": 0}, "mean_difference": 2.1, "mean_absolute_difference_as_percent_of_the_mean_size": 207.4, "mean_absolute_difference_in_changes_between_members_as_percent_of_their_mean_size": 187.0}}}, {"quantity": "the reaction energy, in eV", "methods_and_checks": ["Plane-wave PAW DFT on slabs in the DFT code, with no zero-point terms. A learned potential proposed the structures, r²SCAN+rVV10 converged them, and any other method is a single point on those. This sort of step missed our check against measurements. Against 4 measured apparent activation energies, of silanes with silica's OH and of water with Al–CH₃, with zero-point terms added, r²SCAN+rVV10 was off by 0.27 eV on average (31% of their mean size), and too low in 2. On the same structures the error was 0.26 eV (30%) in HSE06-D3(BJ), 0.28 eV (33%) in rev-vdW-DF2, 0.48 eV (56%) in RPBE. Of 5 differences over 0.3 eV between those cases, r²SCAN+rVV10 had the right sign in 3, and was off by 0.45 eV (55%) on average. One reference was measured in supercritical CO₂, and one is our slope through two measured rates. No barrier of a metal precursor, or on a nitride, was checked. As a rough test of energies, one molecule's ligand exchanges in r²SCAN+rVV10 released this share of a whole cycle's measured heat, which includes the film's condensation: 72% for Al₂O₃. RPBE has no dispersion term, so can put a state that dispersion binds, as it does a large adsorbed molecule, far too high. The methods' agreement is therefore also counted without it."], "members": [{"member": "Cl", "r²SCAN+rVV10": -1.04, "HSE06-D3(BJ)": -1.19, "rev-vdW-DF2": -0.84, "RPBE": 0.18, "ωB97M-V": -1.21}, {"member": "NMe₂", "note": "Its own record lists a doubt.", "r²SCAN+rVV10": -2.05, "HSE06-D3(BJ)": -2.03, "rev-vdW-DF2": -1.74, "RPBE": 0.01, "ωB97M-V": -2.19}], "agreement": {"margin": 0.03, "all methods but RPBE": {"on_each_member's_sign": {"agree": 2, "disagree": 0}, "on_each_pair's_order": {"agree": 1, "disagree": 0}}, "all methods": {"on_each_member's_sign": {"agree": 0, "disagree": 1, "too_close_to_tell": 1}, "on_each_pair's_order": {"agree": 1, "disagree": 0}}, "HSE06-D3(BJ) against r²SCAN+rVV10": {"on_each_member's_sign": {"agree": 2, "disagree": 0}, "on_each_pair's_order": {"agree": 1, "disagree": 0}, "mean_difference": -0.065, "mean_absolute_difference_as_percent_of_the_mean_size": 5.5, "mean_absolute_difference_in_changes_between_members_as_percent_of_their_mean_size": 16.8}, "rev-vdW-DF2 against r²SCAN+rVV10": {"on_each_member's_sign": {"agree": 2, "disagree": 0}, "on_each_pair's_order": {"agree": 1, "disagree": 0}, "mean_difference": 0.255, "mean_absolute_difference_as_percent_of_the_mean_size": 16.5, "mean_absolute_difference_in_changes_between_members_as_percent_of_their_mean_size": 10.9}, "ωB97M-V against r²SCAN+rVV10": {"on_each_member's_sign": {"agree": 2, "disagree": 0}, "on_each_pair's_order": {"agree": 1, "disagree": 0}, "mean_difference": -0.155, "mean_absolute_difference_as_percent_of_the_mean_size": 10.0, "mean_absolute_difference_in_changes_between_members_as_percent_of_their_mean_size": 3.0}, "RPBE against r²SCAN+rVV10": {"on_each_member's_sign": {"agree": 0, "disagree": 1, "too_close_to_tell": 1}, "on_each_pair's_order": {"agree": 1, "disagree": 0}, "mean_difference": 1.64, "mean_absolute_difference_as_percent_of_the_mean_size": 106.1, "mean_absolute_difference_in_changes_between_members_as_percent_of_their_mean_size": 83.2}}}]}